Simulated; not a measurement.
{"formula": "AgAlO2", "space_group": "R-3m", "property": "point defect", "of": {"defect": "F on O's site"}, "method": {"name": "r²SCAN supercell at one k-point, searched from several starting structures in PBEsol, corrected for its size, and set against HSE06's band edges", "program": "VASP 6.6.1, with our DFT code for the band edges and the permittivity, and pydefect 0.10.1 for the correction", "known_error": "Twenty donors' levels were 0.15 eV from measured ones on average, but the seven deeper than 0.1 eV were 0.4 off and the worst 1.4; formation energies were 0.5 eV off for Schottky and Frenkel pairs, nearly all in halides, and a like calculation of neutral oxygen vacancies was 0.8 eV off."}, "notes": ["Charges from +1 to −1 were calculated, in a supercell of 72 atoms whose images lie 9.5 Å apart. There, at one mean-value k-point, away from Γ, VASP relaxed eight defect structures with PBEsol, and then, with r²SCAN, the best at each charge that the defect held. A relaxation stops, often at its first step in the second functional, once it is predicted to gain under 4 meV more in the first or 8 meV in the second, and that gain is counted. One that runs out of steps may have up to 50 meV left. The size correction (after Kumagai and Oba) uses a static permittivity of 8.1 to 11.0 by axis.", "The remaining notes are on the crystal's structure and ground state.", "r²SCAN puts Cu's and Ag's filled d levels too high, so such a compound's gap is typically 0.8 to 1.5 eV too narrow, and can close."], "caution": "Some of these results are doubtful; see the notes after them.", "values": {"host_band_gap_eV": 2.8, "stable_charges": [1, 0], "further_charges_may_be_stable": true, "transition_levels": [{"charges": "+1/0", "above_valence_band_eV": null, "below_conduction_band_eV": null}], "formation_energy_with_fermi_level_at_valence_band_top_eV": {"+1": -0.08, "0": null}, "formation_energy_with_fermi_level_in_mid_gap_eV": 1.32, "growth_for_these_energies": {"chemical_potentials_from_elements_at_0_K_eV": {"F": -2.86, "O": -0.91}, "in_equilibrium_with": ["elemental Ag", "solid Al₂O₃ from the Materials Project", "solid AlF₃ from the Materials Project"]}}, "structure": {"cell": {"a": 2.88, "c": 18.39}, "sites": [["Ag", "3a", 0, 0, 0], ["Al", "3b", 0, 0, 0.5], ["O", "6c", 0, 0, 0.1148]], "relaxed_in": "r²SCAN", "starting_structure": "a calculated one from the Materials Cloud three-dimensional crystals database, as copied in the data set Massive Atomic Diversity"}, "ground_state": {"method": "r²SCAN", "program": "our DFT code", "energy_above_hull_meV_per_atom": 0, "magnetic_order": "none"}, "notes_on_the_results": {"notes": ["Aligned by the mean electrostatic potential, HSE06's valence-band top lies 0.72 eV below r²SCAN's, and its conduction-band bottom 0.23 eV above r²SCAN's, whose gap is 1.86 eV with the supercell's settings. Unless it is said below, a deep level stays put while those edges move, so its depth changes by that edge's shift.", "The level (+1/0) isn't settled: at a charge of 0, the search for a trapped electron found only one that has at most a quarter of its orbital on any one atom, and whose depth this method can't give. Such a carrier can still be a small polaron that one atom shares with its neighbours. By r²SCAN or r²SCAN+rVV10, with the self-interaction taken out, most that we examined had over two thirds of their orbital on seven atoms. It isn't known whether the defect can turn negative.", "At a charge of +1, it has 3 Al at 2.03 to 2.06 Å and 1 Ag at 2.22 Å, where O had 3 Al at 1.92 Å and 1 Ag at 2.11 Å.", "By these energies the crystal can't form from O₂ at 1000 K and 1 bar (−1.10 eV for O), so the growth that needs the least of that gas is taken, whether or not it is the best.", "These further numbers aren't settled. A state at a charge of 0 isn't counted, since a carrier might trap itself more deeply. If it is counted, then by r²SCAN's own states, at +1, 0 and −1, (+1/0) lies 0.08 eV below the conduction-band bottom. A carrier in a wide orbital is counted from its band edge there, and moves with it from r²SCAN to HSE06. The energy of an electron in a wide orbital depends on the cell. At its one k-point, the perfect crystal's lowest empty level lies 0.31 eV above the conduction-band bottom. At a charge of 0 the search for a trapped electron found one that is bound by 0.45 eV, but only 22% of it lies on its leading atom. The distortion that traps the electron costs 0.42 eV, so that its light would peak at 1.93 eV.", "These numbers aren't settled, and are only for information. With the Fermi level at the valence-band top, the formation energy came out at 2.65 eV or less at a charge of 0. A bound isn't a run's energy, but that of the next charge with a weakly bound carrier added.", "With the Fermi level at the valence-band top, the formation energy is 5.72 eV at a charge of −1. By these runs that charge is never stable, and in a larger cell the defect may not keep it.", "With the Fermi level less than 0.08 eV above the valence-band top its energy is below zero, so it would form until it had pushed the Fermi level back.", "Only the nearest neighbours are listed, so longer bonds may be left out. HSE06 often makes so wide a gap too narrow, by a few tenths of an eV or, in the widest, by over 2 eV, so levels may lie further from one edge or both than is given, and one just inside the true gap may be missed. The edges' error also passes into the formation energies of charged states, and of those with a shallow or localised carrier."]}, "run_times": {"this_property": ["Our DFT code, r²SCAN single point (4 atoms, 256 k-points): 3 s on 4 vCPUs (AMD EPYC).", "Our DFT code, HSE06 single point with band energies (4 atoms, 256 k-points, bands at 2 k-points): 15 s on 16 vCPUs (AMD EPYC).", "Our DFT code, r²SCAN single point with band energies (4 atoms, 400 k-points, bands at 4 k-points): 5 s on 4 vCPUs (AMD EPYC).", "Our DFT code, r²SCAN DFPT Γ-point phonons, permittivity and Born charges with their ground state (4 atoms, 256 k-points, 256-point k-mesh for the density and further k-points of its own for the field's response): 12 s on 4 vCPUs (AMD EPYC).", "pydefect, finite-size charge corrections, 11 runs: 2 to 3 s each on 4 vCPUs, summing to 25 s.", "Its runs, timed or not, include those on the perfect crystal, and any on an element, but not those behind its hull of competing phases."]}}